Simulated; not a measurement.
{"formula": "Cu4Te3S", "space_group": "Pmn2_1", "property": "band gap", "method": {"name": "HSE06, without phonons or spin–orbit coupling", "program": "dft", "known_error": "In our tests HSE06 closed several narrow gaps, of up to 0.3 eV, and an optical one of 0.75 eV. A zero can also be false where the real crystal has a lower symmetry."}, "notes": ["The calculation keeps the crystal's symmetry, so it could miss a gap that needs orbitals or charges to order, or atoms to pair."], "structure": {"cell": {"a": 7.835, "b": 6.733, "c": 6.873}, "sites": [["Cu", "2a", 0, 0.1273, 0], ["Cu", "2a", 0, 0.8304, 0.4567], ["Cu", "4b", 0.2277, 0.6839, 0.9994], ["Te", "2a", 0, 0.1628, 0.6325], ["Te", "4b", 0.2498, 0.6686, 0.6325], ["S", "2a", 0, 0.8262, 0.1336]], "relaxed_in": "r²SCAN", "starting_structure": "a calculated one from the Alexandria database"}, "values": {"band_gap_eV": 0.0, "band_gap_with_spin_orbit_eV": null}, "ground_state": {"method": "r²SCAN", "program": "dft", "energy_above_hull_meV_per_atom": 41, "band_gap_eV": 0.0, "band_gap_with_spin_orbit_eV": 0.0, "magnetic_order": "none"}, "notes_on_the_results": {"notes": ["HSE06 with spin–orbit coupling wasn't run, since so plain a metal would have no gap with it either."]}, "run_times": {"this_property": ["HSE06 single point with band energies (16 atoms, 54 k-points, bands at 11 k-points): 2.1 min on 16 vCPUs (Intel Xeon).", "HSE06 single point (16 atoms, 54 k-points): 83 s on 16 vCPUs (Intel Xeon).", "Together these used 56 vCPU-minutes."]}}